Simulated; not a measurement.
{"formula": "Ag2AuSb", "space_group": "P4/mmm", "property": "Mössbauer parameters", "of": {"nucleus": "121Sb"}, "method": {"name": "r²SCAN", "program": "dft", "known_error": "In our tests its isomer shifts missed 16 measured ones by 0.5 mm/s on average, and its quadrupole couplings missed 83 measured ones of various elements, three of them Sb's, by 10% in the median."}, "notes": ["The parameters are for atoms at rest. Velocities are for the γ ray of 37.13 keV. The coupling is eQVzz, for the ground level's tabulated quadrupole moment Q of −543 mb (Stone, IAEA, INDC(NDS)-0833, 2021).", "The isomer shift is against InSb, from the density at the nucleus by a straight line that is fitted to the measured shifts of 16 sites. In our tests that line put InSb itself at +0.47 mm/s, and not at zero. How well it ranks similar crystals hasn't been tested.", "Spin–orbit coupling is left out, which can move the gradients at and beside Au and Sb. In our tests it moved some heavy elements' by next to nothing, and Bi's in Bi₂Se₃ by over half."], "structure": {"cell": {"a": 4.209, "c": 4.361}, "sites": [["Ag", "2e", 0, 0.5, 0.5], ["Au", "1a", 0, 0, 0], ["Sb", "1c", 0.5, 0.5, 0]], "relaxed_in": "r²SCAN", "starting_structure": "a calculated one from the Alexandria database"}, "values": {"sites": {"Sb": {"isomer_shift_mm_per_s": -1.98, "quadrupole_coupling_mm_per_s": 3.04, "Vzz_1e21_V_per_m2": -6.93, "asymmetry": 0, "Vzz_axis": "along c"}}}, "ground_state": {"method": "r²SCAN", "program": "dft", "energy_above_hull_meV_per_atom": 94, "magnetic_order": "none"}, "notes_on_the_results": {"notes": ["By Löwdin's projections, Sb's valence shell holds 1.84 s and 3.76 p electrons, of which the p orbital along the axis of Vzz holds 1.30 electrons, and the two across it 1.23 each on average. These counts move charge from anions to cations, so they compare only between sites with like neighbours, and to about 0.03 electron. In our tests an imbalance of under 0.2 electron followed the gradient poorly. In a few test crystals an s electron was worth about −19 mm/s of shift, and a p electron +1."]}, "run_times": {"this_property": ["r²SCAN single point with electric field gradients (4 atoms, 12,996 k-points): 17 s on 16 vCPUs (AMD EPYC).", "r²SCAN single point with electric field gradients (4 atoms, 5,096 k-points): 23 s on 4 vCPUs (AMD EPYC).", "r²SCAN single point (4 atoms, 2,662 k-points): 18 s on 4 vCPUs (AMD EPYC).", "Together these used 7.3 vCPU-minutes."]}}